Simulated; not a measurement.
{"material": "amorphous Al₅₀Y₃₈Zr₁₂ oxide", "nominal_atomic_percent": {"Al": 19.53, "O": 60.94, "Y": 14.84, "Zr": 4.69}, "how_its_cells_were_made": "The learned potential PET-MAD-S 1.6 cooled 6 melts of about 99 atoms (starting temperature 3500 to 4100 K) at 77 to 90 K/ps, with its pressure corrected to DFT's, to 45% of their starting temperature, and then to 300 K in a few ps. VASP, in r²SCAN+rVV10 without spin, then relaxed each glass's atoms and volume at 0 K. Springs kept the hot anions from pairing. So fast a quench leaves more disorder than a real glass has, and the composition may really crystallise or unmix.", "cell": "Number 5 of 6. One cell's values scatter about the glass's.", "atoms_in_the_cell": {"Al": 19, "O": 59, "Y": 15, "Zr": 4}, "structure": {"method": "A learned potential's quench, last relaxed in r²SCAN+rVV10 by our DFT code.", "cubic_cell_side_angstrom": 10.653, "positions_angstrom": {"Al": [[7.71, 4.93, 9.02], [1.34, 3.38, 7.01], [4.48, 0.53, 1.46], [9.18, 4.3, 6.98], [8.82, 6.28, 3.47], [1.62, 8.59, 4.47], [7.94, 4.31, 1.15], [5.62, 5.52, 0.08], [9.18, 8.84, 1.31], [7.25, 9.76, 7.04], [4.6, 2.79, 5.86], [8.57, 2.06, 9.6], [6.95, 1.77, 3.18], [2.99, 5.02, 8.98], [4.1, 8.55, 10.63], [6.71, 10.13, 10.13], [5.11, 7.07, 8.14], [6.69, 7.7, 5.23], [2.15, 9.64, 1.72]], "O": [[5.08, 10.01, 0.1], [7.99, 0.99, 4.35], [1.44, 4.79, 2.18], [9.85, 0.83, 9.55], [8.41, 3.33, 8.3], [1.68, 0.24, 0.62], [0.66, 1.9, 7.65], [6.92, 9.17, 8.64], [4.04, 0.97, 8.62], [9.32, 10.39, 2.06], [4.03, 8.32, 8.87], [2.66, 3.49, 8.17], [8.04, 8.55, 6.02], [3.94, 1.91, 0.46], [7.04, 1.19, 9.86], [1.66, 5.86, 9.78], [2.43, 8.27, 0.59], [1.17, 9.69, 3.15], [10.63, 0.29, 5.58], [1.53, 3.22, 5.29], [4.29, 4.4, 5.27], [2.96, 9.48, 5.22], [1.32, 2.96, 0.2], [8.81, 5.58, 10.25], [5.89, 10.57, 6.32], [5.43, 7.55, 6.46], [6.76, 4.05, 10.28], [3.92, 5.87, 7.78], [10.19, 8.12, 0.08], [7.22, 6.32, 4.24], [8.77, 7.88, 2.74], [4.05, 4.34, 2.2], [0.2, 4.73, 7.13], [0.02, 8.4, 5.16], [3.86, 9.6, 2.23], [8.37, 0.47, 7.2], [6.31, 8.94, 4.05], [3.41, 1.36, 2.93], [8.72, 3.38, 5.59], [6.7, 5.66, 1.54], [1.66, 10.09, 8.27], [9.12, 3.01, 0.39], [5.84, 2.81, 7.15], [7.59, 8.89, 0.47], [5.88, 2.34, 4.58], [3.61, 1.34, 5.8], [2.09, 6.98, 4.0], [7.23, 3.27, 2.43], [5.98, 0.62, 2.36], [10.05, 8.44, 8.01], [6.38, 6.31, 9.17], [9.28, 5.02, 2.28], [0.8, 2.23, 2.85], [4.23, 4.59, 10.13], [4.8, 7.09, 0.65], [4.71, 6.66, 3.54], [9.87, 5.88, 4.8], [1.64, 7.15, 6.98], [8.49, 5.84, 7.58]], "Y": [[0.13, 4.08, 3.89], [5.22, 2.59, 9.36], [1.77, 1.11, 4.57], [10.47, 1.29, 1.11], [9.21, 9.79, 4.23], [3.53, 6.39, 5.62], [2.11, 1.44, 9.39], [5.72, 4.64, 3.54], [4.83, 10.56, 4.26], [0.14, 4.82, 0.36], [1.34, 8.03, 9.22], [3.81, 10.08, 7.27], [6.27, 7.77, 2.26], [8.49, 7.64, 9.35], [3.04, 6.35, 2.14]], "Zr": [[2.68, 2.95, 1.79], [10.47, 0.08, 7.56], [7.42, 1.94, 6.12], [10.42, 6.97, 6.5]]}}, "density": {"method": "The volume that VASP's r²SCAN+rVV10 gave after the learned potential's quench.", "known_error": "It was 4% from the measured density (root mean square) in 45 oxide glasses and dense films.", "g_per_cm3": 4.33}, "thermal_conductivity": {"method": "Calculated by the harmonic theory of Allen and Feldman, in r²SCAN+rVV10 without spin, by our plane-wave PAW DFT code. That relaxed the cell's atoms again at its volume, to 0.003 eV/Å, and found its force constants by perturbation theory, at 500 eV and Γ. They were interpolated to 4×4×4 wavevectors, with the long-ranged forces of the Born charges. A mode's diffusivity sums its couplings to the others by the heat flux, and we gave that sum's delta function a Gaussian's standard deviation of 1.3 meV, which is four spacings of the lower half of the modes. The modes have Bose–Einstein statistics, and the structure is frozen at every temperature. Anharmonicity, the long free paths of sound waves, any electrons' heat and a film's interfaces are left out.", "known_error": "It usually reads low, and it failed its check on films. For about 55 bulk oxide glasses at room temperature, it gave a median 0.8 of the measured value, and 0.65 to 1.1 for eight in ten. About a quarter of those were measured as diffusivities, which we multiplied by our own heat capacities. For 19 oxide and nitride films the median was 0.8 too, but that range was 0.5 to 1.6, and it predicted the changes between one laboratory's films no better than assuming none. In–Zn and In–Ga–Zn oxides read 0.45 to 0.75, and no oxide of Hf or Zr could be checked. Other temperatures are nearly unchecked, and the cold values can be much lower still, as Si₃N₄'s was at 100 K.", "at_300_k_w_per_m_k": 1.01, "along_x_y_and_z_at_300_k_w_per_m_k": [0.946, 1.01, 1.07], "by_temperature_w_per_m_k": {"100 K": 0.464, "150 K": 0.673, "200 K": 0.824, "250 K": 0.931, "300 K": 1.01, "400 K": 1.1, "500 K": 1.16, "600 K": 1.19}}, "dielectric_response": {"method": "Perturbation theory in r²SCAN+rVV10 by our DFT code, on a shifted 2×2×2 mesh, with the ions' part from the harmonic modes at Γ. One soft mode can dominate that part in a cell.", "known_error": "These weren't themselves checked against measurements. In 356 oxide cells both constants were a median 2% above those of a method in VASP, whose static constant erred by about 25% against measured oxides. That one was 1.6 to 1.8 times too high for five of nine films with much La or Zr, and only 0.4 to 0.6 of the four highest measured constants, those of Nb₂O₅, SrTa₂O₆, LaLuO₃ and a bismuth borate.", "electronic_dielectric_constant": 3.45, "static_dielectric_constant": 12.9, "mean_born_charges_e": {"Al": 2.75, "O": -2.14, "Y": 3.69, "Zr": 4.61}}, "run_times": ["r²SCAN+rVV10 relaxation, perturbation theory with a field and Allen–Feldman sums in our DFT code (97 atoms): 385 s on 16 vCPUs (AMD EPYC)."]}